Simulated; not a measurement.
{"formula": "Na2SrCeTe4", "space_group": "P2/m", "property": "electric field gradients and quadrupole couplings", "method": {"name": "r²SCAN+rVV10", "program": "dft", "known_error": "In our tests on 74 crystals, 83 quadrupole couplings of various elements lay typically 10% from the measured ones, and within 25% four times in five, though small ones can be far off."}, "notes": ["The gradients are for atoms at rest. Vzz is the tensor's principal value of largest size. A coupling is the size of eQVzz/h, for the isotope's tabulated quadrupole moment Q (Stone, IAEA, INDC(NDS)-0833, 2021). A site's number counts its element's sites in the structure's order.", "Spin–orbit coupling is left out, which can move the gradients at and beside Ce and Te. In our tests it moved some heavy elements' by next to nothing, and Bi's in Bi₂Se₃ by over half.", "The remaining notes are on the crystal's structure and ground state.", "r²SCAN leaves the 4f electron of trivalent Ce at the Fermi level, which can make an insulator a metal. A partly filled 4f shell has several states in r²SCAN, and a calculation can end in one that is up to 0.1 eV per atom above the lowest.", "Without spin–orbit coupling, a narrow gap in r²SCAN+rVV10 of a compound of Sb, Te, Hg or Tl can be too wide as well as too narrow.", "With spin–orbit coupling a gap in r²SCAN+rVV10 is usually too narrow, so it needn't be nearer the real one than the gap without."], "caution": "The crystal's structure or ground state is in some doubt; see the notes after the results.", "values": {"sites": {"Na1": {"Vzz_1e21_V_per_m2": -0.085, "asymmetry": 0.67, "Vzz_axis": "along c", "isotope": "23Na", "quadrupole_coupling_size_MHz": 0.213, "highest_NQR_line_MHz": 0.114}, "Na2": {"Vzz_1e21_V_per_m2": 0.099, "asymmetry": 0.16, "Vzz_axis": "at 32° to its shortest bond (to Te)", "isotope": "23Na", "quadrupole_coupling_size_MHz": 0.248, "highest_NQR_line_MHz": 0.124}, "Sr": {"Vzz_1e21_V_per_m2": 1.49, "asymmetry": 0.58, "isotope": "87Sr", "quadrupole_coupling_size_MHz": 11.0, "highest_NQR_line_MHz": 1.78}, "Ce": {"Vzz_1e21_V_per_m2": null}, "Te1": {"Vzz_1e21_V_per_m2": 5.44, "asymmetry": 0.37}, "Te2": {"Vzz_1e21_V_per_m2": -7.63, "asymmetry": 0.03}}}, "structure": {"cell": {"a": 7.798, "b": 4.583, "c": 7.937, "beta": 109.47}, "sites": [["Na", "1a", 0, 0, 0], ["Na", "1f", 0, 0.5, 0.5], ["Sr", "1e", 0.5, 0.5, 0], ["Ce", "1g", 0.5, 0, 0.5], ["Te", "2m", 0.2557, 0, 0.7324], ["Te", "2n", 0.2608, 0.5, 0.2689]], "relaxed_in": "r²SCAN+rVV10", "starting_structure": "a calculated one from the Alexandria database"}, "ground_state": {"method": "r²SCAN+rVV10", "program": "dft", "energy_above_hull_meV_per_atom": 49, "magnetic_order": "none"}, "notes_on_the_results": {"notes": ["In 10²¹ V/m², Vzz comes out as −6.51 (asymmetry 0.69) at Ce. That isn't given as a value, since the f shell may be partly filled, and this calculation can't be relied on for which of its orbitals are filled.", "The remaining notes are on the crystal's structure and ground state.", "Its Ce comes out tetravalent, with no moment, which is doubtful in a compound without N, O, F or Cl: in our tests Ce was trivalent in all 30 such compounds that had a gap and a measured structure, though most of their formulas ask for that. So the real crystal, if it exists, may have moments on Ce, and then a narrower gap or none, whatever the method's usual error."]}, "run_times": {"this_property": ["r²SCAN+rVV10 single point with electric field gradients (8 atoms, 128 k-points): 59 s on 4 vCPUs (Intel Xeon)."]}}